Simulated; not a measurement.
{"formula": "Ca4DyO(BO3)3", "space_group": "Cm", "property": "phonon spectrum", "method": {"name": "harmonic phonons by finite displacements in r²SCAN", "program": "Our DFT code for the forces and phonopy 4.13 for the interpolation, with our own scripts for the force constants and sums", "known_error": "In our tests of r²SCAN on insulators without moments, the highest optical frequency at Γ, without any longitudinal shift, was typically 1.3% from the measured one (91 crystals) and the entropy at 298 K 1.2% (62), with nine in ten within about 6 and 4%, but one soft polar mode was 30% too low."}, "notes": ["The force constants are from frozen waves at 6 distinct wavevectors, on a superlattice that is at least 7 Å across.", "The LO–TO splitting is from Born charges and ε∞ found by perturbation theory in our DFT code with r²SCAN.", "The optical frequencies at Γ are without the shift of the longitudinal modes.", "The sums over the modes are given whether or not the crystal survives to each temperature, and leave out anharmonicity and thermal expansion.", "The sums also lack the part of the 4f electrons that are held in the core.", "An instability between the calculated wavevectors could be missed, as could a weak one to a uniform strain.", "The Debye temperature is that of a Debye spectrum with the same mean frequency, and can lie far from the usual one, which rests on the sound waves.", "The dispersion's lines are in the reciprocal axes of the conventional cell, and run from Γ up to the wave that doubles the primitive cell. A point with * is interpolated, which is least sure for the lowest branches, and can make a real mode imaginary. At ζ = 0 the longitudinal modes have their shift for that direction. On a superlattice under 10 Å across, a low mode with * can be off by half or more, as one was in our test of HfVGe. Here the interpolation may well make the lowest modes too soft.", "Wavevectors q are in the reciprocal axes of the conventional cell. After ≡ comes the shortest equivalent one.", "Our tests of these vibrations against measurement had no crystal with a partly filled 4f shell in the core.", "The remaining notes are on the crystal's structure and ground state.", "Dy is calculated as trivalent, with its 4f electrons held in the core, so their moment and levels are left out. Its PAW file is pslibrary's, regenerated with an added f projector that was set by agreement with VASP.", "The gap in r²SCAN is usually too narrow, but the 4f levels that are left out, above all Pr's and Tb's, can really lie inside a wide gap, and make the real one narrower still."], "caution": "Some of these results are doubtful; see the notes after them.", "structure": {"cell": {"a": 8.057, "b": 15.962, "c": 3.525, "beta": 101.24}, "sites": [["Ca", "4b", 0, 0.112, 0], ["Ca", "4b", 0.1206, 0.317, 0.3254], ["Dy", "2a", 0.3612, 0, 0.6748], ["B", "2a", 0.7315, 0, 0.372], ["B", "4b", 0.3085, 0.1937, 0.754], ["O", "2a", 0.1896, 0, 0.0958], ["O", "2a", 0.557, 0, 0.2755], ["O", "4b", 0.1498, 0.1727, 0.5572], ["O", "4b", 0.318, 0.4253, 0.4201], ["O", "4b", 0.3304, 0.2681, 0.9526], ["O", "4b", 0.4445, 0.1407, 0.7485]], "relaxed_in": "r²SCAN", "starting_structure": "a calculated one from the Open Quantum Materials Database"}, "values": {"has_imaginary_modes": false, "highest_frequency_cm-1": 1369, "optical_frequencies_at_gamma_cm-1": [56, 94, 106, 112, 127, 136, 144, 152, 162, 174, 198, 213, 239, 244, 246, 249, 253, 262, 271, 282, 294, 296, 300, 303, 304, 310, 312, 323, 330, 340, 379, 386, 464, 589, 598, 602, 611, 624, 631, 738, 744, 747, 938, 940, 951, 1232, 1258, 1274, 1293, 1316, 1356], "highest_longitudinal_frequency_at_gamma_cm-1": 1365, "frequencies_at_zone_boundary_cm-1": {"q = (1/2, 1/2, 0)": [44, 58, 81, 87, 88, 98, 116, 123, 125, 135, 155, 168, 182, 199, 203, 224, 241, 248, 252, 258, 265, 267, 269, 283, 293, 304, 308, 312, 315, 321, 338, 345, 384, 387, 397, 491, 590, 596, 606, 616, 624, 635, 738, 745, 746, 938, 939, 952, 1246, 1261, 1269, 1328, 1361, 1368], "q = (1, 0, 0) ≡ (0, 1, 0)": [45, 56, 59, 72, 79, 109, 117, 121, 126, 139, 152, 166, 190, 206, 220, 220, 242, 247, 253, 259, 269, 270, 274, 280, 297, 298, 308, 312, 313, 315, 324, 340, 386, 404, 421, 466, 590, 597, 606, 612, 620, 636, 738, 746, 747, 937, 940, 952, 1252, 1255, 1277, 1329, 1350, 1363], "q = (1/2, 1/2, 1/2)": [63, 81, 103, 119, 123, 136, 155, 159, 163, 181, 190, 195, 207, 223, 224, 230, 250, 255, 258, 260, 282, 286, 292, 297, 301, 306, 309, 312, 320, 329, 337, 346, 352, 375, 418, 494, 589, 596, 601, 609, 611, 620, 768, 769, 773, 934, 934, 944, 1240, 1247, 1253, 1267, 1286, 1287], "q = (1, 0, 1/2) ≡ (0, 1, 1/2)": [63, 94, 103, 126, 133, 134, 147, 153, 171, 172, 193, 194, 196, 212, 213, 240, 245, 249, 269, 269, 277, 293, 295, 300, 300, 305, 307, 317, 318, 322, 334, 339, 360, 386, 417, 492, 588, 596, 604, 606, 614, 620, 769, 769, 773, 933, 935, 944, 1240, 1241, 1259, 1264, 1280, 1294], "q = (0, 0, 1/2)": [72, 80, 104, 119, 131, 137, 143, 179, 181, 182, 187, 196, 202, 204, 210, 232, 235, 252, 264, 264, 282, 285, 292, 298, 299, 302, 309, 320, 321, 333, 339, 352, 356, 367, 421, 495, 587, 596, 598, 614, 615, 616, 768, 770, 773, 933, 935, 944, 1240, 1246, 1254, 1267, 1281, 1291]}, "dispersion_cm-1": {"(ζ, 0, 0)": {"ζ = 0": [0, 0, 0, 56, 95, 106, 114, 129, 136, 144, 153, 162, 182, 198, 213, 239, 246, 248, 252, 255, 264, 271, 283, 295, 296, 300, 304, 304, 312, 313, 330, 339, 379, 386, 413, 500, 589, 598, 602, 613, 624, 633, 738, 744, 747, 938, 940, 951, 1252, 1258, 1293, 1316, 1356, 1362], "ζ = 1/2*": [28, 59, 72, 87, 94, 101, 119, 121, 127, 137, 157, 162, 185, 193, 217, 222, 240, 243, 251, 256, 265, 267, 273, 280, 298, 303, 307, 313, 315, 319, 339, 344, 387, 389, 393, 492, 589, 600, 600, 617, 624, 635, 737, 745, 747, 938, 939, 952, 1252, 1256, 1268, 1328, 1360, 1369], "ζ = 1": [45, 56, 59, 72, 79, 109, 117, 121, 126, 139, 152, 166, 190, 206, 220, 220, 242, 247, 253, 259, 269, 270, 274, 280, 297, 298, 308, 312, 313, 315, 324, 340, 386, 404, 421, 466, 590, 597, 606, 612, 620, 636, 738, 746, 747, 937, 940, 952, 1252, 1255, 1277, 1329, 1350, 1363]}, "(0, ζ, 0)": {"ζ = 0": [0, 0, 0, 56, 94, 106, 112, 127, 142, 149, 152, 168, 174, 202, 221, 244, 245, 249, 253, 253, 262, 272, 282, 294, 296, 303, 303, 310, 312, 319, 323, 340, 375, 386, 438, 464, 592, 599, 602, 611, 624, 631, 738, 746, 747, 938, 940, 951, 1232, 1274, 1293, 1317, 1350, 1363], "ζ = 1/2*": [28, 41, 59, 68, 84, 96, 116, 118, 131, 140, 159, 172, 181, 209, 215, 234, 244, 250, 253, 255, 265, 271, 274, 288, 296, 300, 305, 308, 314, 320, 323, 341, 385, 388, 432, 465, 592, 595, 608, 609, 622, 634, 738, 746, 747, 937, 940, 952, 1238, 1270, 1281, 1325, 1350, 1363], "ζ = 1": [45, 56, 59, 72, 79, 109, 117, 121, 126, 139, 152, 166, 190, 206, 220, 220, 242, 247, 253, 259, 269, 270, 274, 280, 297, 298, 308, 312, 313, 315, 324, 340, 386, 404, 421, 466, 590, 597, 606, 612, 620, 636, 738, 746, 747, 937, 940, 952, 1252, 1255, 1277, 1329, 1350, 1363]}, "(0, 0, ζ)": {"ζ = 0": [0, 0, 0, 56, 98, 106, 115, 128, 136, 144, 153, 162, 180, 198, 213, 239, 245, 246, 250, 262, 271, 274, 287, 296, 300, 303, 304, 308, 310, 312, 330, 337, 357, 379, 461, 471, 589, 598, 603, 613, 624, 631, 740, 744, 770, 938, 940, 951, 1232, 1258, 1293, 1300, 1318, 1356], "ζ = 1/4*": [34, 72, 73, 102, 127, 130, 139, 145, 160, 171, 181, 188, 208, 212, 226, 229, 233, 242, 243, 255, 266, 267, 287, 289, 299, 301, 311, 312, 318, 320, 339, 341, 366, 375, 444, 481, 589, 596, 599, 612, 620, 624, 756, 758, 772, 935, 936, 947, 1232, 1255, 1275, 1277, 1303, 1320], "ζ = 1/2": [72, 80, 104, 119, 131, 137, 143, 179, 181, 182, 187, 196, 202, 204, 210, 232, 235, 252, 264, 264, 282, 285, 292, 298, 299, 302, 309, 320, 321, 333, 339, 352, 356, 367, 421, 495, 587, 596, 598, 614, 615, 616, 768, 770, 773, 933, 935, 944, 1240, 1246, 1254, 1267, 1281, 1291]}}, "density_of_states": {"bin_width_cm-1": 100, "percent_of_modes": [7, 17, 22, 17, 4, 4, 7, 6, 0, 6, 0, 0, 8, 3]}, "mean_frequency_cm-1": 465, "mean_frequency_by_element_cm-1": {"Ca": 226, "Dy": 130, "B": 904, "O": 462}, "debye_temperature_of_the_mean_frequency_K": 891, "widest_gap_cm-1": 280, "branch_groups": [{"branches": 36, "range_cm-1": [0, 500], "kinetic_energy_percent": {"O": 54, "Ca": 33}}, {"branches": 6, "range_cm-1": [587, 637], "kinetic_energy_percent": {"O": 91}}, {"branches": 3, "range_cm-1": [737, 775], "kinetic_energy_percent": {"B": 77, "O": 23}}, {"branches": 3, "range_cm-1": [933, 952], "kinetic_energy_percent": {"O": 99}}, {"branches": 6, "range_cm-1": [1232, 1369], "kinetic_energy_percent": {"B": 73, "O": 27}}], "zero_point_energy_meV_per_atom": 86.4, "vibrational_free_energy_meV_per_atom": {"50 K": 86, "100 K": 85, "200 K": 76, "298 K": 61, "600 K": -19, "1000 K": -176}, "vibrational_entropy_J_per_K_mol_atoms": {"50 K": 1.3, "100 K": 4.5, "200 K": 11.9, "298 K": 18.0, "600 K": 31.8, "1000 K": 43.4}, "isochoric_heat_capacity_J_per_K_mol_atoms": {"50 K": 2.6, "100 K": 7.4, "200 K": 13.8, "298 K": 17.1, "600 K": 21.7, "1000 K": 23.6}, "isochoric_specific_heat_at_298_K_J_per_g_K": 0.598, "mean_on_site_force_constant_N_per_m": {"Ca": 143, "Dy": 228, "B": 626, "O": 291}, "rms_displacement_along_one_axis_at_298_K_Å": null, "rms_displacement_along_one_axis_at_0_K_Å": null, "rms_displacement_by_axis_at_298_K_Å": null}, "ground_state": {"method": "r²SCAN", "program": "our DFT code", "energy_above_hull_meV_per_atom": 3, "magnetic_order_without_4f_moments": "none"}, "notes_on_the_results": {"notes": ["No mode is imaginary at the wavevectors that were calculated. Between them the interpolation dips to 9i cm⁻¹ in a few modes, which is probably its own error. Calculated directly at q = (1/4, 1, 1/8), where it gave 3i, the lowest mode is 24 cm⁻¹.", "The zone's boundary is listed only where a wave doubles the cell. The softest mode there has 42% of its kinetic energy on Dy, 37% on O and 19% on Ca. O moves furthest.", "The displacements are unsettled and may be far off, and the sums at 50 to 200 K are less sure than the rest, since they rest on the longest waves, which the interpolation makes too soft."]}, "run_times": {"this_property": ["Our DFT code, r²SCAN single point, 2 runs (18 atoms): 22 s (72 k-points) and 24 s (80 k-points) on 4 vCPUs (AMD EPYC).", "Our DFT code, r²SCAN single point, 282 runs: from 7 s (18 atoms, 80 k-points) to 73 s (144 atoms, 9 k-points) on 16 vCPUs, summing to 1.7 h.", "Our DFT code, r²SCAN DFPT permittivity and Born charges with their ground state (18 atoms, 48 k-points): 70 s on 16 vCPUs (AMD EPYC).", "phonopy, phonon spectrum and thermal properties from given force constants (18 atoms): 8 s on 4 vCPUs (AMD EPYC).", "phonopy, phonon density of states from given force constants (18 atoms): 4 s on 4 vCPUs (AMD EPYC).", "phonopy, phonon dispersion from given force constants (18 atoms): 1 s on 4 vCPUs (AMD EPYC).", "Together these used 27 vCPU-hours."]}}